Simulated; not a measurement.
{"formula": "Li2TiS3", "space_group": "C2/m", "property": "spin–orbit splittings at the band edges", "method": {"name": "r²SCAN with spin–orbit coupling", "program": "dft", "known_error": "In our tests on 11 semiconductors with no atom heavier than tellurium, r²SCAN's split-off energies were typically 5% under the measured ones (in Carrier and Wei, arXiv:cond-mat/0403409), while its gaps are usually too narrow, and its spin splittings have had only one test against measurement (Sakano et al., arXiv:1205.3005)."}, "notes": ["The bands, and so the gap, were made self-consistent with spin–orbit coupling, with no atom moved.", "The crystal has an inversion, which with time reversal keeps every level twofold, so no band's spins are split.", "Coordinates of k are in the reciprocal axes of the conventional cell."], "values": {"r²SCAN_gap_without_the_coupling_eV": 1.02, "r²SCAN_gap_with_the_coupling_eV": 1.0, "valence_top_at": "Γ", "conduction_bottom_at": "zone-boundary point k = (0, 1, 0)", "valence_spin_splitting_meV": 0, "valence_spin_splitting_coefficient_α_eV_Å": 0, "conduction_spin_splitting_meV": 0, "conduction_spin_splitting_coefficient_α_eV_Å": 0}, "structure": {"cell": {"a": 6.175, "b": 10.696, "c": 6.315, "beta": 109.22}, "sites": [["Li", "2a", 0, 0, 0], ["Li", "2d", 0, 0.5, 0.5], ["Li", "4g", 0, 0.3371, 0], ["Ti", "4h", 0, 0.1679, 0.5], ["S", "4i", 0.2254, 0, 0.7343], ["S", "8j", 0.2455, 0.1764, 0.2673]], "relaxed_in": "r²SCAN", "starting_structure": "a calculated one from the Alexandria database"}, "ground_state": {"method": "r²SCAN", "program": "dft", "energy_above_hull_meV_per_atom": 0, "magnetic_order": "none"}, "notes_on_the_results": {"notes": ["Without the coupling, the valence edge at Γ has three levels within 212 meV. With it, the second pair of levels there lies 58 meV lower than the first, and the third 248 meV lower. The closest fit to one threefold level has a split-off energy of 98 meV. That doesn't count as a value, since unrelated levels can fit an energy so far under their spread by chance.", "Without the coupling, the conduction edge isn't a threefold level that lies clear of the other bands, so it gets no split-off energy.", "The remaining notes are on the crystal's structure and ground state.", "At its size, the gap in r²SCAN is typically 20 to 40% too narrow, by our tests, and can be under half the real one."]}, "run_times": {"this_property": ["r²SCAN+SOC single point with band energies (12 atoms, 60 k-points, with a search for the band edges over many further k-points): 5 s on 16 vCPUs (AMD EPYC)."]}}